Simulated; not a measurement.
{"formula": "BaBiO(BO3)", "space_group": "Pnma", "property": "Bader charges", "method": {"name": "r²SCAN, with Bader's analysis of the density", "program": "our DFT code", "known_error": "In our tests on over 100 crystals, our DFT code's and VASP's mean charges of an element differed by 0.01 e in the median, and by about 0.3 e at most, in perchlorates, where our DFT code's match a calculation with all the electrons."}, "notes": ["Sites are numbered by element in the order of the structure's list, and are given only where an element's atoms differ by 0.05 e or more.", "A Bader charge is not an oxidation state: in a salt it's usually smaller, and in an alloy it also counts how the atoms share the space.", "Our own script averages the atoms' charges, and gives any maximum of the density on a bond between two like atoms of a non-metal or metalloid to those atoms.", "The values leave out spin–orbit coupling.", "The remaining notes are on the crystal's structure and ground state.", "With spin–orbit coupling a gap in r²SCAN is usually too narrow, so it needn't be nearer the real one than the gap without."], "structure": {"cell": {"a": 8.65, "b": 5.149, "c": 9.712}, "sites": [["Ba", "4c", 0.0067, 0.25, 0.1841], ["Bi", "4c", 0.1939, 0.25, 0.5621], ["B", "4c", 0.2985, 0.25, 0.9428], ["O", "4c", 0.3109, 0.25, 0.0853], ["O", "4c", 0.4243, 0.25, 0.584], ["O", "8d", 0.2068, 0.5141, 0.377]], "relaxed_in": "r²SCAN", "starting_structure": "a calculated one from the Materials Project"}, "values": {"mean_charges_e": {"Ba": 1.65, "Bi": 1.79, "B": 2.39, "O": -1.46}, "charges_of_unlike_sites_e": {"O1": -1.56, "O2": -1.26, "O3": -1.51}, "mean_basin_volumes_Å3": {"Ba": 23.5, "Bi": 21.7, "B": 1.6, "O": 15.3}}, "ground_state": {"method": "r²SCAN", "program": "our DFT code", "energy_above_hull_meV_per_atom": 0, "magnetic_order": "none"}, "notes_on_the_results": {"notes": ["The remaining notes are on the crystal's structure and ground state.", "Without spin–orbit coupling, a wide gap in r²SCAN of an oxide of Bi is typically within about 10% of the measured edge of absorption."]}, "run_times": {"this_property": ["Our DFT code, r²SCAN single point with Bader charges (28 atoms, 90 k-points): 16 s on 16 vCPUs (Intel Xeon)."]}}